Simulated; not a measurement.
{"formula": "K2CrO4", "space_group": "Pnma", "property": "the optical frequencies, with the atoms that move in each", "method": {"name": "lattice dynamics at Γ, starting from the crystal as relaxed in r²SCANh", "program": "our DFT code", "run_in": "r²SCANh", "as_run": ["Our DFT code calculated the vibrations at Γ by perturbation theory in r²SCANh, for the relaxed crystal. The force constants come from a coarser k-mesh than usual, and are corrected by the change that r²SCAN shows between the two."], "in_general": "The harmonic frequencies at the zone centre of the primitive cell are calculated in the ground state's own method and magnetic order, for a metal or an insulator. They leave out the longitudinal shift, anharmonicity and the rest of the zone, so they can't show that a crystal is stable. Against 15 or more crystals' measurements, r²SCAN's and HSE06's highest frequency was typically 2 or 3% off, more if soft. Our DFT code gives the force constants, or VASP the forces on displaced atoms, from which our own scripts take them. The scripts impose the crystal's symmetry and the acoustic sum rule, and find the modes."}, "notes": ["Our DFT code calculated the vibrations at Γ by perturbation theory in r²SCANh, for the relaxed crystal. The force constants come from a coarser k-mesh than usual, and are corrected by the change that r²SCAN shows between the two."], "values": {"lowest_optical_vibration_at_Γ_in_cm⁻¹": 24, "highest_vibration_at_Γ_without_the_longitudinal_shift_in_cm⁻¹": 995}, "structure": {"cell": {"a": 7.619, "b": 5.847, "c": 10.333}, "sites": [["K", "4c", 0.0124, 0.25, 0.1983], ["K", "4c", 0.3359, 0.25, 0.9156], ["Cr", "4c", 0.2714, 0.25, 0.5782], ["O", "4c", 0.2002, 0.25, 0.4287], ["O", "4c", 0.4848, 0.25, 0.581], ["O", "8d", 0.1966, 0.0223, 0.6509]], "relaxed_in": "r²SCANh", "starting_structure": "a measured one from the Crystallography Open Database"}, "notes_on_the_results": {"notes": ["Optical vibrations at Γ in cm⁻¹, each with the element that has the largest share of its kinetic energy: 24 (56% O), 35 (57% O), 47 (76% O), 55 (55% O), 58 (91% O), 60 (39% K), 64 (71% O), 70 (60% O), 71 (60% K), 80 (57% O), 85 (80% K), 87 (39% O), 88 (36% O), 92 (79% O), 94 (82% K), 95 (75% K), 98 (46% O), 98 (59% K), 110 (61% K), 110 (77% O), 113 (68% K), 113 (71% K), 113 (39% O), 114 (90% O), 115 (50% O), 119 (68% K), 122 (53% O), 122 (77% K), 122 (66% O), 125 (67% O), 133 (55% K), 137 (90% K), 141 (62% K), 142 (50% K), 145 (68% K), 145 (56% K), 146 (60% K), 147 (75% K), 158 (73% K), 160 (78% K), 165 (85% K), 166 (67% K), 174 (61% K), 180 (82% K), 181 (90% K), 359 (100% O), 361 (99% O), 364 (99% O), 365 (100% O), 366 (100% O), 369 (100% O), 370 (99% O), 376 (100% O), 404 (76% O), 407 (76% O), 408 (77% O), 409 (75% O), 410 (78% O), 411 (78% O), 412 (78% O), 417 (78% O), 422 (78% O), 423 (80% O), 425 (81% O), 427 (78% O), 921 (69% O), 930 (81% O), 934 (92% O), 934 (89% O), 935 (66% O), 935 (66% O), 936 (66% O), 938 (66% O), 939 (97% O), 943 (84% O), 945 (77% O), 948 (74% O), 964 (66% O), 967 (68% O), 981 (66% O), 995 (69% O). In a polar crystal these are the transverse frequencies.", "Each element's frequency in cm⁻¹, if one of its atoms moved in every primitive cell, all in step, with the other atoms held, as a root mean square over sites and directions: K 127, Cr 588 and O 532. The root mean square of all the frequencies at Γ, with the three acoustic ones as zero, is 464 cm⁻¹."]}, "run_times": {"this_calculation": ["Our DFT code, r²SCANh DFPT Γ-point phonons with their ground state (28 atoms, 12 k-points): 67 min on 32 vCPUs (AMD EPYC).", "Our DFT code, r²SCAN DFPT Γ-point phonons with their ground state, 2 runs (28 atoms): 4.2 min (12 k-points) and 7.1 min (24 k-points) on 16 vCPUs (AMD EPYC).", "Together these used 39 vCPU-hours."]}}